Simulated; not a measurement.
{"formula": "Ba2PdPtIn4", "space_group": "Amm2", "property": "surface energy and work function", "of": {"face": "(1 0 0)", "termination": "half a plane of BaPd, with In at 1.56 Å beneath it as cut"}, "method": {"name": "r²SCAN on a slab", "program": "dft", "known_error": "In our r²SCAN tests, work functions were 0.2 eV too low on average and up to 0.7 (37 faces of 16 crystals), and five elements' mean surface energies within 21% of measurement; compounds' are untested."}, "notes": ["The surface stress is rough: in our test on one face of a metal, it went from 0.8 to 1.9 N/m with the mesh and the thickness.", "The cut leaves half of one plane on each side, and a face that ends in a whole plane can have very different values.", "The cut breaks 18.6 Ba–In (3.65 to 3.76 Å), 11.1 Pd–In (2.80 to 2.84 Å), 3.7 Ba–Ba (4.20 Å), 3.7 Ba–Pd (3.53 Å) and 3.7 In–In (3.12 Å) bonds per nm², for the two new faces together.", "The slab is bare and stoichiometric. A learned potential (PET-OMat) chose its cut and starting positions, from which r²SCAN relaxed it. A reconstruction may have been missed, and no other thickness was tried.", "The values leave out spin–orbit coupling."], "values": {"surface_energy_J_per_m2": 0.89, "work_function_eV": 2.58, "tensile_surface_stress_averaged_over_directions_N_per_m": 0.7, "outer_atoms_move_out_from_slab_middle_A": {"Ba": -0.06, "Pd": -0.48}}, "structure": {"cell": {"a": 8.077, "b": 4.546, "c": 11.853}, "sites": [["Ba", "2a", 0, 0, 0], ["Ba", "2b", 0.5, 0, 0.0973], ["Pd", "2a", 0, 0, 0.2722], ["Pt", "2b", 0.5, 0, 0.8229], ["In", "4c", 0.1933, 0, 0.7152], ["In", "4c", 0.3075, 0, 0.3804]], "relaxed_in": "r²SCAN", "starting_structure": "a calculated one from the Open Quantum Materials Database", "slab": {"atoms": 32, "thickness_A": 16.2, "surface_cell": {"a": 6.35, "b": 9.03, "gamma": 70.0}}}, "ground_state": {"method": "r²SCAN", "program": "dft", "energy_above_hull_meV_per_atom": 3, "magnetic_order": "none"}, "notes_on_the_results": {"notes": ["Another cut of this face gives 0.82 J/m², as the mean of its two sides.", "Another cut of this face gives 0.84 J/m², as the mean of its two sides."]}, "run_times": {"this_property": ["The learned potential PET-OMat, first guess at the structure, which DFT may not use (8 atoms): 11 s on 4 vCPUs (Intel Xeon).", "The learned potential PET-OMat, screening and relaxations of candidate slabs, 3 runs (at most 112 atoms): from 24 s (1 face) to 1.8 min (13 faces) on 16 vCPUs (Intel Xeon), summing to 2.6 min.", "r²SCAN relaxation in a fixed cell, 6 runs (cell with vacuum): from 29 s (16 atoms, 64 k-points, 5 steps) to 1.9 min (40 atoms, 20 k-points, 6 steps) on 16 vCPUs, summing to 7.2 min.", "r²SCAN single point, 11 runs: from 20 s (8 atoms, 1,296 k-points) to 83 s (48 atoms, 42 k-points, cell with vacuum) on 16 vCPUs, summing to 9.6 min.", "Together these used 5.2 vCPU-hours.", "These runs were for 6 cuts of its faces together."]}}